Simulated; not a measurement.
{"formula": "Ta5Ru6Cu", "space_group": "Immm", "property": "optical response and colour of a metal", "method": {"name": "r²SCAN", "program": "dft", "known_error": "In our tests on 21 metals, its reflectance near 633 nm missed the measured one by 4 percentage points in the median, but by 19 to 28 in copper, TiN and AuAl₂, and in an earlier test by 38 in VN."}, "notes": ["The spectrum is that of independent particles, without local fields or spin–orbit coupling. The free electrons' damping isn't calculated, but taken as 0.1 eV. The transitions between bands are smeared by 0.1 eV, and their lifetimes, which would smooth peaks and dips, are left out.", "A reflectance is a flat surface's at normal incidence, and the colour is that of its mirror reflection in daylight. They and ε are means over polarisations. The film is free-standing and has that mean ε, and the sunlight is AM1.5G. The sphere is far smaller than the wavelength, and a value for a range is a mean over photon energy. The dip is the lowest clear local minimum from 390 to 750 nm, and its place is only rough.", "The lowest plasmon is taken as the first energy at which ε₁ rises through zero with an ε₂ under 2, or under 5 if that zero is sharp. The strongest peak of energy loss can lie far higher. Over 8 eV ε₁ often grazes zero, so the plasmon can be many eV wide, and another zero could have counted. Its energy hasn't been tested against measurement."], "structure": {"cell": {"a": 4.412, "b": 6.256, "c": 13.212}, "sites": [["Ta", "2a", 0, 0, 0], ["Ta", "4i", 0, 0, 0.3406], ["Ta", "4j", 0.5, 0, 0.1651], ["Ru", "4h", 0, 0.251, 0.5], ["Ru", "8l", 0, 0.2489, 0.1691], ["Cu", "2d", 0.5, 0, 0.5]], "relaxed_in": "r²SCAN", "starting_structure": "a calculated one from the Alexandria database"}, "values": {"unscreened_plasma_energy_of_free_electrons_eV": 3.04, "least_unscreened_plasma_energy_over_polarisations_eV": 2.52, "polarisation_of_plasmon_and_onset": "along b", "lowest_plasmon_eV": 15.96, "interband_onset_eV": null, "reflectance_percent": {"450 nm": 57, "550 nm": 52, "633 nm": 51, "650 nm": 51}, "permittivity_at_633_nm": {"ε1": 13, "ε2": 23}, "dip_in_reflectance": {"wavelength_nm": 660, "reflectance_percent": 51}, "interband_ε2": {"0.5 eV": 62, "0.75 eV": 50, "1 eV": 34, "1.25 eV": 34, "1.5 eV": 31, "2 eV": 23, "3 eV": 30, "5 eV": 16}, "colour_CIELAB": {"L*": 78, "a*": 0, "b*": -4, "C*": 4}, "sunlight_absorbed_by_an_opaque_piece_percent": 43, "daylight_through_a_10_nm_film_percent": 16, "width_of_hyperbolic_range_eV": 0.0, "absorption_of_a_small_sphere_in_water_um2_per_um3": {"400 to 700 nm": 7.3, "700 to 1350 nm": 3.8}, "mean_interband_ε2_from_800_to_2500_nm": 41}, "ground_state": {"method": "r²SCAN", "program": "dft", "energy_above_hull_meV_per_atom": 6, "magnetic_order": "none"}, "notes_on_the_results": {"notes": ["The free electrons' plasma energy is 3.04 eV (2.5 along a, 3.8 along b and 2.6 along c). The plasmon is given for light polarised along b, where the crystal conducts best. That polarisation's ε₁ first rises through zero at 0.77 eV, but with an ε₂ of 34 that is too damped to count as a plasmon. The lowest zero that is sharp, or has little loss, is the plasmon at 15.96 eV.", "Up to 8 eV, the mean ε₂ of the transitions between bands has a local peak of 30 at 2.8 eV. For light polarised along b, the ε₂ of the transitions between bands is already over 1 at 0.3 eV, the lowest energy that is looked at, so no onset is given. A clear window, in which it stays under 1 just above the plasmon, is looked for only where the plasmon lies under 5 eV.", "The absorption of a small sphere of it in water has no strong, clear peak between 0.5 and 5 eV, but rises to 33 μm² per μm³ by 5 eV. The sphere's plasmon needs ε₁ near −3.5 and a small ε₂.", "From 0.3 eV, the lowest energy that is looked at, to 0.76 eV, ε₁ is negative for one polarisation and positive for another, and that is the widest of several such stretches. But to count as hyperbolic it has to be larger in size than ε₂ in both, and no such range is 0.05 eV wide. Within that stretch it comes nearest at 0.48 eV, where ε is 31 + 75i along a, −32 + 63i along b and 20 + 72i along c."]}, "run_times": {"this_property": ["r²SCAN single point with independent-particle optics (12 atoms, 320 k-points, 160-point k-mesh for the optics, 203 bands, k·p interpolation between the k-points): 4.1 min on 4 vCPUs (AMD EPYC)."]}}